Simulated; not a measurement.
{"formula": "Au5GaBi", "space_group": "P4/mmm", "property": "electric field gradients and quadrupole couplings", "method": {"name": "r²SCAN", "program": "dft", "known_error": "These runs use's own PAW data, which differ from the ground state's."}, "notes": ["Spin–orbit coupling is left out, which can move the gradients at and beside Au and Bi. In our tests it moved some heavy elements' by next to nothing, and Bi's in Bi₂Se₃ by over half."], "caution": "Some of these results are doubtful; see the notes after them.", "values": {"sites": {"Au1": {"Vzz_1e21_V_per_m2": -9.36, "asymmetry": 0.0, "isotope": "197Au", "quadrupole_coupling_size_MHz": 124, "highest_NQR_line_MHz": 61.9}, "Au2": {"Vzz_1e21_V_per_m2": 8.52, "asymmetry": 0.41, "isotope": "197Au", "quadrupole_coupling_size_MHz": 113, "highest_NQR_line_MHz": 57.9}, "Ga": {"Vzz_1e21_V_per_m2": 0.71, "asymmetry": 0.0, "isotope": "69Ga", "quadrupole_coupling_size_MHz": 2.95, "highest_NQR_line_MHz": 1.47}, "Bi": {"Vzz_1e21_V_per_m2": 22.4, "asymmetry": 0.0, "Vzz_axis": "along c", "isotope": "209Bi", "quadrupole_coupling_size_MHz": 228, "highest_NQR_line_MHz": 38.0}}}, "structure": {"cell": {"a": 4.073, "c": 8.547}, "sites": [["Au", "1a", 0, 0, 0], ["Au", "4i", 0, 0.5, 0.2395], ["Ga", "1c", 0.5, 0.5, 0], ["Bi", "1b", 0, 0, 0.5]], "relaxed_in": "r²SCAN", "starting_structure": "a calculated one from the Alexandria database"}, "ground_state": {"method": "r²SCAN", "program": "dft", "energy_above_hull_meV_per_atom": 100, "magnetic_order": "none"}, "notes_on_the_results": {"notes": ["The gradients are for atoms at rest. Vzz is the tensor's principal value of largest size. A coupling is the size of eQVzz/h, for the isotope's tabulated quadrupole moment Q (Stone, IAEA, INDC(NDS)-0833, 2021, and for Bi arXiv:2503.19488). A site's number counts its element's sites in the structure's order.", "By Löwdin's projections in the DFT code, Bi's p orbital along the axis of Vzz holds 1.05 electrons, and the two across it 1.12 each on average. These counts move charge from anions to cations, so they compare only between sites with like neighbours, and to about 0.03 electron. In our tests an imbalance of under 0.2 electron followed the gradient poorly.", "The gradient at Au1 and Au2 is less sure than the known error says. Those of linear gold(I) were 11 to 38% too small, and those of square-planar gold(III) up to 1.9 mm/s off, most of all where the measured one is near zero.", "At Au1, Au2 and Ga, a coarser mesh of k-points may change the gradient by up to a quarter, or by 0.04 × 10²¹ V/m² where it is small."]}, "run_times": {"this_property": ["r²SCAN single point with electric field gradients (7 atoms, 2,744 k-points): 43 s on 4 vCPUs (Intel Xeon).", "r²SCAN single point with electric field gradients on a coarser k-mesh as a check (7 atoms, 1,280 k-points): 38 s on 4 vCPUs (Intel Xeon).", "r²SCAN single point (7 atoms, 576 k-points): 27 s on 4 vCPUs (Intel Xeon).", "Together these used 7.2 vCPU-minutes."]}}